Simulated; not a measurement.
{"formula": "MgFeGe2", "space_group": "Cmcm", "property": "Bader charges", "method": {"name": "r²SCAN, with Bader's analysis of the density", "program": "our DFT code", "known_error": "In our tests on over 100 crystals, our DFT code's and VASP's mean charges of an element differed by 0.01 e in the median, and by about 0.3 e at most, in perchlorates, where our DFT code's match a calculation with all the electrons."}, "notes": ["A Bader charge is not an oxidation state: in a salt it's usually smaller, and in an alloy it also counts how the atoms share the space.", "Our own script averages the atoms' charges, and gives any maximum of the density on a bond between two like atoms of a non-metal or metalloid to those atoms.", "Electrons between the atoms, as in an electride, count as an atom's unless the density has a maximum there.", "The remaining notes are on the crystal's structure and ground state.", "r²SCAN puts the magnetic metals Cr, Fe and Co too low in energy beside many of their compounds, so one that has been made can seem unstable, most of all where that element is among its competing phases.", "r²SCAN can give a metal moments that are too large, or that the real one lacks, and can choose the wrong order."], "structure": {"cell": {"a": 3.44, "b": 9.592, "c": 7.56}, "sites": [["Mg", "4c", 0, 0.0563, 0.25], ["Fe", "4c", 0, 0.7789, 0.25], ["Ge", "8f", 0, 0.3534, 0.0399]], "relaxed_in": "r²SCAN", "starting_structure": "a calculated one from the Alexandria database"}, "values": {"mean_charges_e": {"Mg": 1.59, "Fe": -0.49, "Ge": -0.55}, "mean_basin_volumes_Å3": {"Mg": 6.1, "Fe": 15.5, "Ge": 20.4}}, "ground_state": {"method": "r²SCAN", "program": "our DFT code", "energy_above_hull_meV_per_atom": 155, "magnetic_order": "antiferromagnetic"}, "run_times": {"this_property": ["Our DFT code, r²SCAN single point with Bader charges (16 atoms, 360 k-points, spin-polarised): 83 s on 16 vCPUs (AMD EPYC)."]}}